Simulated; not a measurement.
{"formula": "BaMgAgSb2", "space_group": "I-4m2", "property": "relaxed structure and formation energy", "method": {"name": "r²SCAN+rVV10", "program": "dft"}, "notes": ["A learned potential took the relaxation's first steps, and DFT finished it. No distortion of lower symmetry was looked for, except any that an order of spins or orbitals brings, so the crystal may be unstable against one.", "The values with spin–orbit coupling rest on a further run, with no atom moved. All the others leave it out.", "The hull is built from a list of measured and predicted phases of these elements, in the same method. Most of those were relaxed by a learned potential and then loosely by DFT, which in a few left the potential's cell as it was.", "In our tests the cohesive energies of 22 transition metals missed by 0.4 eV per atom on average, and a compound carries its elements' errors in proportion.", "The states at the Fermi level are averaged over about 0.1 eV.", "The formation energy is relative to bcc Ba, hcp Mg, fcc Ag and rhombohedral Sb.", "Our list of phases has no other structure of this formula, so none was compared."], "values": {"formation_energy_eV_per_atom": -0.698, "energy_above_hull_meV_per_atom": 73, "cohesive_energy_eV_per_atom": 3.26, "band_gap_eV": 0.0, "states_at_fermi_level_per_eV_per_atom": 0.38, "unenhanced_sommerfeld_coefficient_mJ_per_K2_per_mol_of_atoms": 0.89, "density_g_per_cm3": 6.01, "volume_Å3_per_atom": 28.37, "magnetic_order": "none", "formation_energy_with_spin_orbit_eV_per_atom": -0.702, "band_gap_with_spin_orbit_eV": 0.0, "states_at_fermi_level_with_spin_orbit_per_eV_per_atom": 0.33, "dimensions_of_bonding": 3, "is_polar": false, "nearest_neighbours_Å": {"Ag–Sb": 2.85, "Mg–Sb": 2.85, "Ba–Sb": 3.65}, "neighbours": {"Ba": "8 Sb at 3.65 Å, 4 Mg at 4.06 Å and 4 Ag at 4.06 Å", "Mg": "4 Sb at 2.85 Å, 4 Ag at 3.26 Å and 4 Ba at 4.06 Å", "Ag": "4 Sb at 2.85 Å, 4 Mg at 3.26 Å and 4 Ba at 4.06 Å", "Sb": "2 Mg at 2.85 Å, 2 Ag at 2.85 Å, 1 Sb at 3.31 Å and 4 Ba at 3.65 Å"}, "lowest_mixture_of_other_formulas": [{"formula": "BaAg2Sb2", "space_group": "C2/m", "share_of_atoms": 0.5, "formation_energy_eV_per_atom": -0.583, "structure_is_from": "our own calculations"}, {"formula": "BaMg2Sb2", "space_group": "P-3m1", "share_of_atoms": 0.5, "formation_energy_eV_per_atom": -0.958, "structure_is_from": "the Materials Project"}], "energy_above_that_mixture_meV_per_atom": 73}, "structure": {"cell": {"a": 4.61, "c": 13.35}, "sites": [["Ba", "2a", 0, 0, 0], ["Mg", "2c", 0, 0.5, 0.25], ["Ag", "2d", 0, 0.5, 0.75], ["Sb", "4e", 0, 0, 0.3762]], "relaxed_in": "r²SCAN+rVV10", "before_relaxation": {"source": "a calculated one from the Alexandria database", "space_group": "I-4m2", "cell": {"a": 4.636, "c": 13.653}, "sites": [["Ba", "2a", 0, 0, 0], ["Mg", "2c", 0, 0.5, 0.25], ["Ag", "2d", 0, 0.5, 0.75], ["Sb", "4e", 0, 0, 0.3775]]}}, "notes_on_the_results": {"notes": ["No moments survive from a start with parallel spins."], "on_the_method": {"known_error": "On compounds with a large volume per atom in our tests, it missed measured formation enthalpies by 0.06 eV per atom and volumes by 1.7% on average. Its competing phases and elements may have used any of our builds. Put on one zero, their energies agreed within 0.13 meV per atom in nine of ten, but about one magnetic run in fifty ended in another state."}}, "run_times": {"relaxation_and_ground_state": ["The learned potential PET-MAD, first guess at the structure, which DFT may not use (5 atoms): 11 s on 4 vCPUs (Intel Xeon).", "r²SCAN+rVV10 single point, 4 runs (5 atoms): from 6 s (243 k-points, light settings) to 18 s (800 k-points) on 4 vCPUs (AMD EPYC), summing to 49 s.", "r²SCAN+rVV10 relaxation (5 atoms, 256 k-points, 4 steps): 16 s on 4 vCPUs (AMD EPYC).", "r²SCAN+rVV10 relaxation (5 atoms, 800 k-points, 5 steps): 14 s on 16 vCPUs (AMD EPYC).", "r²SCAN+rVV10 single point with band energies (5 atoms, 288 k-points, bands at 153 k-points): 17 s on 4 vCPUs (AMD EPYC).", "r²SCAN+rVV10 single point with density of states (5 atoms, 147 k-points, 1,176-point k-mesh for the density of states): 22 s on 4 vCPUs (AMD EPYC).", "r²SCAN+rVV10+SOC single point with density of states (5 atoms, 147 k-points, 1,176-point k-mesh for the density of states): 18 s on 16 vCPUs (AMD EPYC).", "Together these used 16 vCPU-minutes."]}}